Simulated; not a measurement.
{"formula": "Sr2V2O7", "space_group": "C2/m", "property": "point defect", "of": {"defect": "Si on V's site"}, "method": {"name": "HSE06 supercell at one k-point, with the atoms held where r²SCAN left them after a search in PBEsol, and corrected for its size", "program": "VASP 6.6.1, with our DFT code for the band gap and the permittivities, and pydefect 0.10.1 for the correction"}, "notes": ["Charges from +1 to −1 were calculated, in a supercell of 55 atoms whose images lie 9.7 Å apart. There, at one mean-value k-point, away from Γ, VASP relaxed eleven defect structures with PBEsol, and then, with r²SCAN, the best at each charge that the defect held. A relaxation stops, often at its first step in the second functional, once it is predicted to gain under 4 meV more in the first or 8 meV in the second, and that gain is counted. One that runs out of steps may have up to 50 meV left. The size correction (after Kumagai and Oba) uses a static permittivity of 7.9 to 9.2 by axis.", "Each charge's spin was chosen at a k-point that splits degenerate levels, and in PBEsol unless another came close there, so a higher one may be the true one. Only the nearest neighbours are listed, so longer bonds may be left out.", "In such a compound of V, HSE06's gap may be too wide as well as too narrow, and the levels' depths err with it.", "The remaining notes are on the crystal's structure and ground state.", "In our tests on thirteen oxides of pentavalent V, the gap in r²SCAN was from 13% narrower than the measured one to 30% wider, and more often wider."], "caution": "Some of these results are doubtful; see the notes after them.", "structure": {"cell": {"a": 7.604, "b": 9.711, "c": 4.994, "beta": 101.29}, "sites": [["Sr", "4g", 0, 0.3012, 0], ["V", "4i", 0.2186, 0, 0.4168], ["O", "2c", 0, 0, 0.5], ["O", "4i", 0.3717, 0, 0.7096], ["O", "8j", 0.2408, 0.143, 0.2331]], "relaxed_in": "r²SCAN", "starting_structure": "a calculated one from the Alexandria database"}, "values": {"host_band_gap_eV": 4.89, "stable_charges": null, "transition_levels": [{"charges": "+1/0", "above_valence_band_eV": null, "below_conduction_band_eV": null}, {"charges": "0/-1", "above_valence_band_eV": 1.65, "below_conduction_band_eV": 3.24}]}, "ground_state": {"method": "r²SCAN", "program": "our DFT code", "energy_above_hull_meV_per_atom": 26, "magnetic_order": "none"}, "notes_on_the_results": {"notes": ["VASP then ran HSE06 on three of the defect's structures and on the perfect cell, with the atoms held. Those are the states that were stable in r²SCAN or might become so, and the hybrid hasn't tested any other charge. The valence-band top is the perfect cell's highest level, moved by r²SCAN's step from its k-point to the true top, and the gap of 4.9 eV is HSE06's by our DFT code.", "The study in r²SCAN has these doubts. At a charge of +1, but for the move of the valence-band top to HSE06's, holes are bound hardly more deeply than in the perfect crystal, if at all, and may lie on the host. So that charge isn't counted. Whether a charge more positive than 0 is stable isn't known, since that turns on an energy that this method can't give. The hybrid ran only on its structures, so a level beside a charge of +1 isn't settled here either.", "As the Fermi level rises through the gap, the defect's charge seems to go from +1 to 0, then −1. (+1/0) isn't settled, and came out 0.07 eV above the valence-band top and 4.83 eV below the conduction-band bottom. (0/−1) lies 1.65 eV above the valence-band top and 3.24 eV below the conduction-band bottom.", "Counting from the valence-band top, the study from r²SCAN's energies, in the same gap, has (+1/0) at 0.53 eV; (0/−1) at 1.74 eV. Not all of that study's levels are settled.", "At a charge of −1, it has 4 O at 1.62 to 1.73 Å, where V had 4 O at 1.68 to 1.79 Å. At a charge of 0, with one unpaired electron and 86% of the atoms' spin on two O, it has 4 O at 1.60 to 1.66 Å, where V had 4 O at 1.68 to 1.79 Å. At a charge of +1, with two unpaired electrons and 72% of the atoms' spin on three O, it has 4 O at 1.61 to 1.65 Å, where V had 4 O at 1.68 to 1.79 Å.", "At a charge of +1, HSE06 leaves a force of 2.1 eV/Å, net of any in the perfect cell, on an atom, so that state might gain up to some tenths of an eV by relaxing.", "The remaining notes are on the crystal's structure and ground state.", "The crystal lies 26 meV per atom above another structure of this formula, in space group P4_1."], "on_the_method": {"known_error": "Only two deep acceptors' levels were checked, which were 0.06 and 0.13 eV deeper than measured."}}, "run_times": {"this_property": ["Our DFT code, r²SCAN single point (11 atoms, 48 k-points): 9 s on 4 vCPUs (AMD EPYC).", "Our DFT code, HSE06 single point with band energies (11 atoms, 36 k-points, bands at 4 k-points): 41 s on 16 vCPUs (AMD EPYC).", "Our DFT code, r²SCAN single point with band energies (11 atoms, 135 k-points, bands at 4 k-points): 10 s on 4 vCPUs (AMD EPYC).", "Our DFT code, r²SCAN DFPT Γ-point phonons, permittivity and Born charges with their ground state (11 atoms, 48 k-points, further k-points of its own for the field's response): 23 s on 16 vCPUs (AMD EPYC).", "pydefect, finite-size charge corrections, 13 runs: 2 to 3 s each on 4 vCPUs, summing to 28 s.", "Its runs, timed or not, include those on the perfect crystal, and the semilocal search for the defect's structures."]}}